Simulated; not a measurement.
{"formula": "RbSnMoF6", "space_group": "Imma", "property": "altermagnetism and spin splitting", "method": {"name": "r²SCAN+U (U = 2.7 eV on Mo)", "program": "dft", "known_error": "Its classing of a given order agreed with a second analysis for all 137 antiferromagnets in our tests, so it is as sure as the calculated order and structure."}, "notes": ["These values belong to the calculated collinear order, which may well not be the real one, and another order would have others.", "The values leave out spin–orbit coupling.", "The remaining notes are on the crystal's structure and ground state.", "The gap in r²SCAN+U may be too narrow, but a U on Mo or W can also open a gap in a crystal that is really a metal.", "r²SCAN+U can choose the wrong magnetic order, or give one to a crystal that really has none."], "caution": "The crystal's structure or ground state is in some doubt; see the notes after the results.", "values": {"is_altermagnet": false, "largest_spin_moment_within_a_sphere_μB": 1.72, "best_other_order_less_best_altermagnet_meV_per_magnetic_atom": -2.3}, "structure": {"cell": {"a": 7.671, "b": 7.866, "c": 10.808}, "sites": [["Rb", "4e", 0, 0.25, 0.5922], ["Sn", "4a", 0, 0, 0], ["Mo", "4c", 0.25, 0.25, 0.25], ["F", "4e", 0, 0.25, 0.1787], ["F", "4e", 0, 0.25, 0.8862], ["F", "16j", 0.2184, 0.0678, 0.3835]], "relaxed_in": "r²SCAN+U (U = 2.7 eV on Mo)", "starting_structure": "a calculated one from the Alexandria database"}, "ground_state": {"method": "r²SCAN+U", "program": "dft", "energy_above_hull_meV_per_atom": 74, "magnetic_order": "antiferromagnetic", "kind_of_order_is_decided_in_this_method": false}, "notes_on_the_results": {"notes": ["In the calculated order, spins are parallel out to 3.84 Å, and opposed in all of the Mo–Mo pairs at 6.68 Å and in none at 7.67 Å. The real crystal's pattern can be another.", "It isn't an altermagnet, since a translation takes one spin's atoms to the other's, which makes the two spins' bands the same at every k-point. Of the orders that were searched, the best altermagnet lies 2.3 meV per Mo higher. That compares the best order of each sort on the structure and k-points of the search's rougher runs, and so leaves out what each gains by relaxing.", "The remaining notes are on the crystal's structure and ground state.", "The magnetic order is undecided, since the lowest states are too close to rank with confidence.", "The gap depends on the order: in r²SCAN+U and on the same k-points, another state, with a net moment of 3.0 μB per formula unit, has a gap that is 0.22 eV narrower."]}}